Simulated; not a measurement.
{"formula": "CuCr5S8", "space_group": "F-43m", "property": "phonon spectrum", "method": {"name": "harmonic phonons by finite displacements in r²SCAN", "program": "Our DFT code for the forces and phonopy 4.13 for the dynamical matrices, with our own scripts for the force constants, their interpolation and the sums", "known_error": "In our tests of r²SCAN, 11 of 136 crystals with a measured structure had an imaginary mode, and in 7 crystals whose lowest mode was at 20i to 73i cm⁻¹, VASP's lay within 9 cm⁻¹ of it. Those tests had phonopy's usual interpolation, and not this one, which hasn't been tested against measurement. It's least sure for the softest sound waves, which it can make too stiff or too soft, above all in layers, chains or molecules."}, "notes": ["The force constants are from frozen waves at 3 distinct wavevectors, on a superlattice that is at least 14 Å across. The softest waves were calculated again with more k-points.", "The electrons are smeared by 0.15 eV, which weakens any anomaly that comes from the Fermi surface.", "The zone's boundary is listed only where a wave doubles the cell.", "The k-points can move a metal's low modes far: in our tests a denser mesh raised one by half in one metal, and made a large imaginary one real in another.", "A negative frequency is an imaginary one.", "The remaining notes are on the crystal's structure and ground state.", "Without a U, r²SCAN can turn an insulating sulfide or selenide with moments into a metal, as r²SCAN did GaV₄S₈ in our tests, though most such metals had no gap in HSE06 either.", "r²SCAN can give a metal moments that are too large, or that the real one lacks, and can choose the wrong order.", "r²SCAN's large moments on Cr made several metals' volumes over 5% too large in our tests."], "caution": "Some of these results are doubtful; see the notes after them.", "structure": {"cell": {"a": 9.95}, "sites": [["Cu", "4a", 0, 0, 0], ["Cr", "4c", 0.25, 0.25, 0.25], ["Cr", "16e", 0.6277, 0.6277, 0.6277], ["S", "16e", 0.3841, 0.3841, 0.3841], ["S", "16e", 0.8673, 0.8673, 0.8673]], "relaxed_in": "r²SCAN", "starting_structure": "a calculated one, made by putting other elements into a structure from the Materials Project or the Crystallography Open Database and relaxing it with the learned potential PET-OMat"}, "values": {"has_imaginary_modes": true, "most_imaginary_frequency_cm-1": -17, "most_imaginary_at": "L", "highest_frequency_cm-1": 377, "optical_frequencies_at_gamma_cm-1": [125, 125, 125, 136, 136, 136, 142, 142, 142, 153, 153, 215, 215, 236, 236, 236, 240, 240, 240, 270, 270, 270, 284, 287, 287, 293, 293, 293, 305, 305, 305, 343, 343, 343, 343, 354, 354, 354, 377], "frequencies_at_zone_boundary_cm-1": {"L": [-17, -17, 97, 97, 124, 126, 126, 128, 146, 163, 163, 168, 177, 177, 179, 215, 215, 228, 228, 233, 233, 248, 253, 281, 281, 282, 288, 290, 290, 298, 298, 304, 304, 306, 321, 341, 341, 347, 347, 355, 371, 377], "X": [64, 64, 94, 94, 103, 117, 131, 131, 138, 146, 161, 167, 167, 175, 201, 201, 219, 224, 227, 247, 249, 249, 252, 281, 281, 284, 285, 289, 293, 293, 295, 304, 311, 311, 322, 342, 342, 348, 348, 353, 363, 374]}, "dispersion_cm-1": {"(ζ, 0, 0)": {"ζ = 0": [0, 0, 0, 125, 125, 125, 136, 136, 136, 142, 142, 142, 153, 153, 215, 215, 236, 236, 236, 240, 240, 240, 270, 270, 270, 284, 287, 287, 293, 293, 293, 305, 305, 305, 343, 343, 343, 343, 354, 354, 354, 377], "ζ = 1/2*": [44, 44, 76, 114, 114, 119, 122, 129, 129, 145, 156, 156, 160, 190, 208, 217, 219, 219, 231, 244, 245, 245, 255, 277, 277, 284, 287, 291, 293, 293, 293, 306, 306, 307, 322, 342, 342, 350, 352, 352, 365, 374], "ζ = 1": [64, 64, 94, 94, 103, 117, 131, 131, 138, 146, 161, 167, 167, 175, 201, 201, 219, 224, 227, 247, 249, 249, 252, 281, 281, 284, 285, 289, 293, 293, 295, 304, 311, 311, 322, 342, 342, 348, 348, 353, 363, 374]}, "(ζ, ζ, 0)": {"ζ = 0": [0, 0, 0, 125, 125, 125, 136, 136, 136, 142, 142, 142, 153, 153, 215, 215, 236, 236, 236, 240, 240, 240, 270, 270, 270, 284, 287, 287, 293, 293, 293, 305, 305, 305, 343, 343, 343, 343, 354, 354, 354, 377], "ζ = 1/4*": [-16, 34, 62, 118, 120, 126, 126, 130, 134, 141, 148, 153, 164, 171, 213, 214, 226, 230, 233, 240, 242, 242, 262, 273, 275, 285, 289, 289, 291, 293, 294, 304, 305, 307, 325, 342, 343, 351, 352, 354, 362, 377], "ζ = 1/2*": [22, 65, 86, 97, 119, 123, 129, 133, 133, 145, 151, 170, 177, 186, 196, 211, 217, 223, 228, 235, 238, 249, 253, 279, 282, 285, 287, 290, 292, 296, 297, 302, 304, 308, 320, 343, 344, 345, 349, 354, 370, 374], "ζ = 1": [64, 64, 94, 94, 103, 117, 131, 131, 138, 146, 161, 167, 167, 175, 201, 201, 219, 224, 227, 247, 249, 249, 252, 281, 281, 284, 285, 289, 293, 293, 295, 304, 311, 311, 322, 342, 342, 348, 348, 353, 363, 374]}, "(ζ, ζ, ζ)": {"ζ = 0": [0, 0, 0, 125, 125, 125, 136, 136, 136, 142, 142, 142, 153, 153, 215, 215, 236, 236, 236, 240, 240, 240, 270, 270, 270, 284, 287, 287, 293, 293, 293, 305, 305, 305, 343, 343, 343, 343, 354, 354, 354, 377], "ζ = 1/4*": [-5, -5, 84, 113, 113, 127, 127, 128, 132, 151, 152, 152, 170, 170, 213, 213, 223, 228, 228, 241, 241, 241, 260, 275, 275, 287, 288, 289, 289, 294, 294, 305, 305, 307, 323, 342, 342, 351, 351, 354, 364, 377], "ζ = 1/2": [-17, -17, 97, 97, 124, 126, 126, 128, 146, 163, 163, 168, 177, 177, 179, 215, 215, 228, 228, 233, 233, 248, 253, 281, 281, 282, 288, 290, 290, 298, 298, 304, 304, 306, 321, 341, 341, 347, 347, 355, 371, 377]}}, "density_of_states": {"bin_width_cm-1": 20, "percent_of_modes": [0, 1, 2, 2, 4, 3, 9, 5, 5, 3, 5, 8, 7, 2, 18, 7, 2, 12, 5], "percent_imaginary": 0.3}, "mean_frequency_cm-1": null, "zero_point_energy_meV_per_atom": null, "vibrational_entropy_J_per_K_mol_atoms": null, "isochoric_heat_capacity_J_per_K_mol_atoms": null}, "ground_state": {"method": "r²SCAN", "program": "our DFT code", "energy_above_hull_meV_per_atom": 15, "magnetic_order": "ferromagnetic"}, "notes_on_the_results": {"notes": ["For the interpolation, each force constant is shared among its pair's periodic images, with weights that fall as the seventh power of their distance, and the shares are then adjusted to meet Born and Huang's conditions of rotational invariance and zero stress. That leaves the modes at the superlattice's own wavevectors as they were calculated.", "There are imaginary modes at 1 of the 3 wavevectors that were calculated. The lowest calculated mode is 17i cm⁻¹ at L. It has 59% of its kinetic energy on S and 36% on Cr, and moves the atoms mostly across the wavevector. S moves furthest. So in r²SCAN the crystal would distort at 0 K, but that functional can invent such a mode in a magnetic metal. In our test it gave a stable ferromagnet (hcp Co) a mode of about 250i cm⁻¹ in two codes, where PBEsol has a real one at 266 cm⁻¹.", "The sums over the modes don't count as values, since they need every mode to be real. With every imaginary mode, which is 0.3% of all, taken as a real one of the same size, the sums over the zone give a mean frequency of 234 cm⁻¹, a zero-point energy of 43.4 meV per atom, and at 298 K an entropy of 26.3 and a heat capacity of 22.2 J/(K·mol of atoms). The lowest gap in the spectrum runs from 313 to 320 cm⁻¹.", "The forces are those of its calculated ferromagnetic order at 0 K.", "The dispersion's lines are in the reciprocal axes of the conventional cell, and run from Γ up to the wave that doubles the primitive cell. A point with * is interpolated, which is least sure for the lowest branches, and can make a real mode imaginary, or an imaginary one real.", "The remaining notes are on the crystal's structure and ground state.", "The Cr ions lie on a symmetry axis and, by a rough count from the net moment, may have their d level partly filled, and no run started from a Jahn–Teller distortion that alternates from ion to ion. So r²SCAN could have missed a gap that needs such a distortion, or an order of the orbitals or charges.", "The ground state's Fermi level lies about 0.6 eV below a gap of about 0.4 eV, with 2 holes between them for every 14 atoms."]}, "run_times": {"this_property": ["Our DFT code, r²SCAN single point (14 atoms, 6×6×6 k-mesh, spin-polarised): 37 s on 4 vCPUs (AMD EPYC).", "Our DFT code, r²SCAN single point, 36 runs (spin-polarised): from 18 s (14 atoms, 8×8×8 k-mesh) to 4.7 min (28 atoms, 256 k-points) on 16 vCPUs (AMD EPYC), summing to 77 min.", "phonopy, phonon spectrum and thermal properties from given force constants (14 atoms): 2 s on 4 vCPUs (AMD EPYC).", "phonopy, phonon spectrum and thermal properties from given force constants (14 atoms): 2 s on 1 vCPU (Intel Xeon).", "phonopy, phonon density of states from given force constants (14 atoms): 1 s on 1 vCPU (Intel Xeon).", "phonopy, phonon dispersion from given force constants (14 atoms): 1 s on 1 vCPU (Intel Xeon).", "Together these used 21 vCPU-hours."]}}